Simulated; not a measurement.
{"step": "SiI3CH3* → SiI2CH3* + I*", "face": "PtSi(011)", "about": "Part of a network of reactions for the thermal atomic layer deposition of PtSi on itself. The slab was cut from the crystal at rev-vdW-DF2's lattice (a = 5.657, b = 3.626, c = 5.967 Å), and is 8.2 Å thick, with its lowest 50% of atoms held and Si outermost. In rev-vdW-DF2 it had the lowest surface energy of 37 endings of 9 low-index faces that aren't polar, each in its smallest cell, at chemical potentials midway between those of the film's equilibria with its two neighbouring solids. In rev-vdW-DF2's tests of this slab with Cl, CO and an adatom, a finer k-mesh than the energies' moved an energy of adsorption by up to 0.02 eV (1.4%), and more held layers by 0.11 eV (9.7%), where the percentages are of those energies' mean size.", "method": "Plane-wave PAW DFT in our DFT code. rev-vdW-DF2 made the structures and vibrations, from starts that learned potentials proposed, and r²SCAN+rVV10, optB88-vdW and RPBE are single points on those structures. optB88-vdW is close kin to rev-vdW-DF2, so their agreement shows little, and RPBE has no dispersion, so it binds large fragments too weakly. A star marks what is adsorbed. Each fragment is alone in its cell on a clean face, where a film that grows is crowded and rough. Energies are electronic, with no zero-point energy unless they say so. The slab is Pt48Si48, with its lowest 48 atoms held, in a cell of 1.58 nm² by 27.5 Å, with a dipole correction. Its k-mesh is 2×2 shifted for structures and 2×2 shifted for energies, which are extrapolated from a Gaussian smearing of 0.2 eV. Each energy had a search for lower electronic states. rev-vdW-DF2's also tested for a magnet, and the other methods have spin only where it found one. Wavenumbers are with the slab held still, so by the reduced mass the stretch of a bond to one of its atoms is too low, by up to about half where that atom is much the lighter. Reactants and products are each at their lowest found, and apart, from runs that aren't among those timed here. For a metal complex that any cycle doses, a whole silane, H2, O2, O3 and N2O, that is only among the forms in which it lands from the gas. Free molecules and solids were relaxed in rev-vdW-DF2 too, in cells and meshes of their own, and each method has one cutoff for them and the slab. Atoms count as bonded within 1.22 times the sum of their covalent radii plus 0.1 Å, and hollows of different stacking aren't told apart.", "search": "The learned potential PET-MAD began 18 scans and 40 guesses with the bonds half made, and refined the lowest, which it also tried at 24 other places. Another learned potential climbed from 32 copies of the lowest tops. DFT tried 3 of the lowest paths, and a lower one may exist. Moves between sites and conformers are taken to be faster than the step. One calculator jumped between all these structures, which is the likely cause of any warning on its trajectory's energy.", "known_errors": ["Against 15 barriers of small molecules on Ru, Rh, Ir and NiAl, derived from measurements (three are those of functionals that match molecular beams, one of them RPBE), the mean absolute error was 0.41 eV (46% of the mean size) in rev-vdW-DF2, 0.50 (55%) in r²SCAN+rVV10, 0.35 (39%) in optB88-vdW and 0.16 (18%) in RPBE. On average rev-vdW-DF2 put the 7 from the gas 0.56 eV (77%) too low, the 5 splittings on the surface 0.29 eV (31%) too low and the 3 recombinations 0.28 eV (22%) too high. In rev-vdW-DF2, 29 differences between them of over 0.2 eV (0.87 on average) were 58% off, and 86% had the right sign. So rev-vdW-DF2 missed our pass mark (0.2 eV and 25%, with differences under 50% off and 85% right in sign). RPBE met it. Trends between faces are barely tested. No measured case had a halogen, a precursor or a large ligand, or was on Mo or a silicide.", "A random 162 steps were searched again on PET-MAD alone, about three times as hard and from another seed. In rev-vdW-DF2 its top was over 0.1 eV lower (about 14% of a typical barrier) in 24, and that much higher in 11. Only 10 of the lower ones were converged saddles that lead to the products, and those were at most 0.5 eV lower.", "As a test of the program alone, VASP made r²SCAN+rVV10 single points on the same structures for 1099 steps of smaller fragments without spin. Its barriers differed from our DFT code's by a mean 0.004 eV (0.6% of their mean size), and by at most 0.03."], "outcome": "The top is a saddle that was converged on DFT's forces, with a negative curvature along its mode. DFT relaxations from its two sides gave the structures before and after it. Those could stop at 0.05 eV/Å, so either may be a shelf and no true minimum.", "top_above_the_reactants_eV": {"rev-vdW-DF2": 0.15, "r²SCAN+rVV10": 0.14, "optB88-vdW": 0.23, "RPBE": 0.3, "range": "0.16 eV, 78% of their mean size (0.09 eV without RPBE)"}, "top_above_the_free_molecule_eV": {"rev-vdW-DF2": -0.54, "r²SCAN+rVV10": -0.61, "optB88-vdW": -0.6, "RPBE": 0.63, "range": "1.24 eV, 208% of their mean size (0.07 eV without RPBE)", "signs": "differ, but only by RPBE's"}, "reaction_energy_eV": {"rev-vdW-DF2": -1.6, "r²SCAN+rVV10": -1.86, "optB88-vdW": -1.55, "RPBE": -1.58, "range": "0.31 eV, 19% of their mean size (0.31 eV without RPBE)", "signs": "agree"}, "rates": {"about": "By transition-state theory, at kT/h over the highest in free energy of the top and the two sides, with no tunnelling, diffusion or count of equivalent paths. Where two fragments meet, a constant is per site, and is to be multiplied by both coverages. The adsorbate's atoms vibrate harmonically on a rigid slab, with imaginary modes and those under 50 cm⁻¹ raised to that, which understates the entropy of what is loosely bound.", "°C": [200, 300, 400], "forward": {"rev-vdW-DF2_zero_point_change_to_the_top_eV": -0.04, "rev-vdW-DF2_prefactor_over_the_top_at_300_°C_per_s": "7.9e+12", "log10_rate_constant_per_s": {"rev-vdW-DF2": [11.7, 11.9, 12.1], "r²SCAN+rVV10": [11.8, 12.0, 12.2], "optB88-vdW": [10.8, 11.2, 11.5], "RPBE": [10.0, 10.6, 11.0], "range": [1.8, 1.4, 1.2], "range_without_RPBE": [1.0, 0.8, 0.7]}}, "backward": {"rev-vdW-DF2_zero_point_change_to_the_top_eV": -0.04, "rev-vdW-DF2_prefactor_over_the_top_at_300_°C_per_s": "1.0e+13", "log10_rate_constant_per_s": {"rev-vdW-DF2": [-5.3, -2.1, 0.2], "r²SCAN+rVV10": [-8.0, -4.3, -1.7], "optB88-vdW": [-5.6, -2.3, 0.0], "RPBE": [-6.8, -3.3, -0.8], "range": [2.7, 2.2, 1.9], "range_without_RPBE": [2.7, 2.2, 1.9]}}, "from_the_gas": {"about": "Of an ideal gas that is trapped at every collision, and then either leaves or takes this step, on 15 sites a nm².", "collisions_per_site_and_s_at_10_Pa": [3900.0, 3600.0, 3300.0], "log10_chance_per_collision": {"rev-vdW-DF2": [0.0, -0.2, -0.5], "r²SCAN+rVV10": [0.0, -0.1, -0.2], "optB88-vdW": [0.0, -0.1, -0.3], "RPBE": [-11.5, -10.2, -9.2], "range": [11.5, 10.1, 9.0], "range_without_RPBE": [0.0, 0.1, 0.3]}}}, "in_rev-vdW-DF2": {"apart": {"SiI3CH3*": "no bond to the slab", "SiI2CH3*": "Si to 1 Si", "I*": "I to 1 Si"}, "along_the_path": {"before": {"eV_against_the_top_on_the_structures_mesh": -0.1, "parting_Si5–I6_Å": 2.46, "bonded": "no bond to the slab"}, "top": {"eV_against_the_top_on_the_structures_mesh": 0.0, "parting_Si5–I6_Å": 2.67, "bonded": "I to 1 Si (×3)"}, "after": {"eV_against_the_top_on_the_structures_mesh": -1.15, "parting_Si5–I6_Å": 4.79, "bonded": "Si to 1 Pt; I to 1 Si (×3)"}}, "at_the_top": {"bonds_to_the_slab_Å": {"I6–Si(s)": [2.85], "I7–Si(s)": [2.78], "I8–Si(s)": [2.84]}, "own_bonds_Å": {"C1–H2": 1.1, "C1–H3": 1.1, "C1–H4": 1.1, "C1–Si5": 1.89, "Si5–I6": 2.67, "Si5–I7": 2.64, "Si5–I8": 2.61}, "bader_charge_e": -0.11, "bader_charges_e": {"C1": -0.72, "H2": 0.04, "H3": 0.04, "H4": 0.04, "Si5": 1.33, "I6": -0.2, "I7": -0.31, "I8": -0.32}, "work_function_eV": {"clean": 5.07, "with_it": 4.19}, "largest_move_of_a_slab_atom_Å": 0.15, "wavenumbers_cm-1": "52i 20 25 27 43 53 63 67 81 86 119 162 169 264 277 646 720 735 1211 1389 1392 2938 3021 3036", "structure_Å": "C1 0.00 0.00 5.26; H2 1.04 -0.20 5.55; H3 -0.32 0.96 5.69; H4 -0.65 -0.80 5.66; Si5 -0.23 0.08 3.39; I6 -2.57 0.49 2.15; I7 0.83 -2.20 2.58; I8 1.53 1.86 2.67; Si(s) -4.37 1.04 0.01; Si(s) 0.42 -1.92 -0.16; Si(s) 1.61 1.48 -0.14"}}, "notes": ["SiI3CH3* is taken as it lands from the gas, with no full bond from its Si to the slab. A form with one may be much lower, and may be the one in which it lands on another face.", "In RPBE the reactant lies above the free molecule at this structure, so that method's rates here mean little."], "run_times": ["a search for a fragment's poses with the learned potential PET-MAD (104 atoms): 485 s on 16 vCPUs (Intel Xeon).", "a search for a step's saddles with the learned potential PET-MAD (104 atoms): 1,021 s on 16 vCPUs (AMD EPYC).", "rev-vdW-DF2 search for a saddle and its ends in our DFT code, with the learned potential PET-MAD choosing the steps, 2 runs (104 atoms): 3,014 to 4,034 s each on 16 vCPUs (Intel Xeon).", "rev-vdW-DF2 relaxation of a slab in our DFT code (96 atoms): 43 s on 16 vCPUs (AMD EPYC).", "rev-vdW-DF2 single point on a slab in our DFT code, with a search for lower electronic states, 3 runs (96 to 104 atoms): 36 to 480 s each on 16 vCPUs (AMD EPYC, Intel Xeon).", "r²SCAN+rVV10 single point on a slab in our DFT code, with a search for lower electronic states, 2 runs (96 to 104 atoms): 139 to 164 s each on 16 vCPUs (AMD EPYC).", "optB88-vdW single point on a slab in our DFT code, with a search for lower electronic states, 2 runs (96 to 104 atoms): 39 to 103 s each on 16 vCPUs (AMD EPYC, Intel Xeon).", "RPBE single point on a slab in our DFT code, with a search for lower electronic states, 2 runs (96 to 104 atoms): 25 to 65 s each on 16 vCPUs (AMD EPYC, Intel Xeon).", "searches for saddles and their ends with a learned potential, and not DFT (104 atoms): 16 s on one shared H100.", "rev-vdW-DF2 force constants of an adsorbate by finite differences in our DFT code, 2 runs (104 atoms): 472 to 700 s each on 16 vCPUs (AMD EPYC)."]}